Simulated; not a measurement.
{"property": "capture of carriers at a defect's level", "host": "wurtzite AlN", "formula": "AlN", "space_group": "P6_3mc", "defect": "Be on a site of Al next to Sc on a site of Al", "symbol": "Be_Al–Sc_Al", "level": "(0/-1)", "series": ["Capture at the levels of Be_Al–Sc_Al in wurtzite AlN", "Capture at the (0/-1) level of Be_Al in wurtzite AlN, alone and with a neighbouring defect", "Capture at the (0/-1) level of Sc_Al in wurtzite AlN, alone and with a neighbouring defect"], "method": "Every value is calculated by DFT, and not measured, in our plane-wave PAW DFT code. Each is under its method's name: the screened hybrid HSE06; DD-r²SCAN, which is r²SCAN with a share of 1/ε∞ = 0.236 of unscreened exact exchange; the middle-range hybrid HISS; or plain r²SCAN, whose gap is too narrow. The cell has 160 sites, on r²SCAN's lattice, with one mean-value k-point and smooth cutoffs centred on 480 eV (HSE06 and HISS) and 510 eV (DD-r²SCAN and r²SCAN). Each charge's start came from a search of many sites, shapes and spins in r²SCAN and HSE06, on an earlier build. HSE06 relaxed those starts. To find two states that a downhill path joins, one charge's structure is then given the other charge and relaxed. Each method relaxed both states at those spins, and followed each along the line through the minima, with closed shells kept unpolarised. Lower electronic states were searched for at both minima's structures, and not at the other points. The points take a looser SCF tolerance than the default, which moved a test's energy by under 0.2 meV. Where the carrier leaves its orbital on the defect, the difference of the two curves is extended as a straight line. Levels have Kumagai and Oba's correction (Phys. Rev. B 89, 195205), and count from that method's own band edges. The ions beyond the cell are added, as a second vibration that a point charge displaces, to the relaxation energies, Huang–Rhys factors, light, barriers and cross-sections. Cross-sections follow Alkauskas, Yan and Van de Walle (Phys. Rev. B 90, 075202), on each method's anharmonic curves. All take HSE06's electron–phonon coupling with the bands within 26 meV of the edge, uncorrected for the cell's charge, and a point charge's Sommerfeld factor at HSE06's harmonic mean mass. That analysis is by our own code. There is no spin–orbit coupling, dispersion term, vibrational entropy or narrowing of the gap by vibrations.", "lab_check": {"result": "This kind missed most of the marks that were set before it was compared with measurements. Only its levels passed. The figures are HSE06's, mostly for Si, Ge and GaN, and no gate oxide or silicon nitride was checked.", "levels": "Passed in HSE06 and DD-r²SCAN, and missed in the other two. 55 of 57 were found, and missed by 0.13 eV on average (10% of the gap), and by up to 0.67. DD-r²SCAN's missed by 0.13, HISS's by 0.18 and r²SCAN's by 0.28. Differences within a host missed by 0.14 eV, which is 90% of their mean size, though those over 0.2 eV had the right sign in 93% of pairs. The only three in oxides (Ga₂O₃ and ZnO) were all about 0.4 eV too shallow (34 to 71% of their depth). HSE06's gaps of GaN and AlN are 8% too narrow, and the other hybrids' 5 to 16% too wide. Oxides' gaps may be further off.", "relaxation_energies": "Missed. 20 were too large by 0.17 eV on average (53% of the measured mean), as an offset and not a factor, and the other hybrids' were larger still. In GaN about 0.07 eV of that comes from how the measured ones are defined. Changes within a host were good to 28%, and those over 0.1 eV had the right sign in 96% of pairs. Ten phonon energies were 37% too low, largely as they leave out the ions beyond the cell.", "light": "Missed. All 16 energies were too low, by 0.45 eV on average (17%; DD-r²SCAN's missed by 12% and HISS's by 11%) and by up to 1.3 in ZnO, though changes over 0.2 eV within a host all had the right sign. Ten widths in GaN were within 11% on average, but their order was unreliable.", "cross_sections": "Missed badly. 30 of 44 got a value. The 16 that release under three times their relaxation energy were off by a median factor of 10, and by up to 10⁵. The other 14 were off by a median factor of about 6,000, and by up to 10¹⁰ or more, nearly all too low, as were all 7 at attractive centres.", "barriers": "Missed. The cross-sections' own had a value for only 11, which missed by 0.02 eV on average, or as much as their size. Of the 16 classical barriers on the curves, 8 were under 0.1 eV, and the rest were 0.12 to 2.3 eV. So a high barrier or a small cross-section here doesn't show that the real capture is slow."}, "known_error": "A random sample, of 69 levels of 25 defects, was repeated in HSE06 in a cell about twice as large, at one k-point. In gaps over 2 eV the levels moved by 0.3% of the gap on average, the relaxation energies by 1.5% of their mean and the barriers by 5% of theirs. In narrower gaps those were 1.3%, 7% and 27%, the last mostly in a few cases. Cross-sections typically moved under twofold, but at worst by over 10⁵ (in Ge). By the later, fuller set of those repeats, about one in nine distances between the minima, and one in seven Huang–Rhys factors, moved by 10% or more. Searching 26 crossings in all coordinates changed their barriers by about 20% of their mean, and lowered 5 by over 0.1 eV. In a small cell, VASP's HSE06 repeated 172 sums of the two relaxation energies to 0.3% of their mean in the wider gaps, and to 0.5% in the narrower. In one more it ended in another electronic state, and was 55% higher. A barrier that rests on an extended curve is rough. Searching 61 defects again, with three times the random moves, found a lower state at 7 of their 183 stable charges (4%).", "definitions": "Q is the mass-weighted distance along the straight line from the higher charge's minimum (x = 0) to the lower's (x = 1). A charge's relaxation energy is its energy at the other's structure above its own minimum. Its phonon energy is from the cell's curvature along Q about that minimum, and its Huang–Rhys factor counts the phonons in its relaxation. A barrier on the curves is the least classical energy at which the two states meet, with the carrier at its band's edge. Tunnelling or a crossing off the line can make a real activation energy far lower, and a repulsive centre's field adds to it. Marcus's is (released − λ)²/4λ, for the mean relaxation energy λ, where the two are within twofold. A capture is inverted if it releases more than the final charge's relaxation energy. Light's energies are vertical ones, between the level and that band's edge. They're given where they lie in the gap and both charges keep the carrier on the defect, and don't show that it glows. A width is at half height, for a Gaussian. It takes one vibration along the line for all those in the cell, and so is narrower than they would give wherever soft and stiff ones both take part. A cross-section is for direct capture by many phonons alone, into one final structure, and is the coefficient over √(3kT/m), with the density-of-states mass. It leaves out capture through excited or hydrogen-like states, other vibrations, Auger capture and light, so a real one can be far larger. The carrier is taken to be in its band, though many oxides trap holes by themselves. A host's atom between the sites, with an empty site beside it, has sometimes just swung aside by about 1 Å, with its bonds whole. A small v is a vacancy.", "notes_with_values_in_HSE06_unless_they_name_another_method": ["Some of these results are doubtful; see the notes after them."], "band_gap_eV": {"HSE06": 5.59, "DD-r²SCAN": 6.65, "HISS": 6.62, "r²SCAN": 4.91}, "level_above_valence_band_eV": {"HSE06": 1.03, "DD-r²SCAN": 1.61, "HISS": 1.55, "r²SCAN": 0.53}, "distance_between_the_minima_u½Å": {"HSE06": 2.14, "DD-r²SCAN": 2.19, "HISS": 2.24, "r²SCAN": 1.99}, "longest_move_of_an_atom_Å": {"HSE06": 0.46, "DD-r²SCAN": 0.48, "HISS": 0.48, "r²SCAN": 0.44}, "part_of_each_relaxation_energy_from_ions_beyond_the_cell_eV": 0.2, "states": [{"charge": 0, "net_spin_μB": 1, "structure_in_HSE06": "One Sc lies on a 4-fold site of Al, with 4 N at 2.03 to 2.08 Å. One Be lies 0.45 Å from a 4-fold site of Al, with 3 N at 1.68 to 1.73 Å. Those two atoms are 3.13 Å apart.", "relaxation_is_a_rough_one_from_an_extended_curve_in": "r²SCAN", "relaxation_energy_eV": {"HSE06": 0.9, "DD-r²SCAN": 1.12, "HISS": 1.26, "r²SCAN": 0.83}, "phonon_energy_meV": {"HSE06": 46, "DD-r²SCAN": 48, "HISS": 49, "r²SCAN": 43}, "Huang_Rhys_factor": {"HSE06": 17.0, "DD-r²SCAN": 21.0, "HISS": 23.0, "r²SCAN": 16.0}}, {"charge": -1, "net_spin_μB": 0, "structure_in_HSE06": "One Sc lies on a 4-fold site of Al, with 4 N at 2.01 to 2.08 Å. One Be lies on a 4-fold site of Al, with 4 N at 1.79 to 1.87 Å. Those two atoms are 3.09 Å apart.", "relaxation_energy_eV": {"HSE06": 1.27, "DD-r²SCAN": 1.32, "HISS": 1.35, "r²SCAN": 1.16}, "phonon_energy_meV": {"HSE06": 62, "DD-r²SCAN": 61, "HISS": 61, "r²SCAN": 63}, "Huang_Rhys_factor": {"HSE06": 19.0, "DD-r²SCAN": 20.0, "HISS": 21.0, "r²SCAN": 17.0}}], "electron_capture": {"reaction": "Be_Al–Sc_Al(0) + e⁻ → Be_Al–Sc_Al(-1)", "centre": "neutral", "energy_released_eV": {"HSE06": 4.57, "DD-r²SCAN": 5.04, "HISS": 5.06, "r²SCAN": 4.37}, "barrier_on_the_curves_eV": {"HSE06": "over 2.5", "DD-r²SCAN": "over 2.5", "HISS": "over 2.5", "r²SCAN": "over 2.5"}, "Marcus's_barrier_eV": {"HSE06": "over 2.5", "DD-r²SCAN": "over 2.5", "HISS": "over 2.5", "r²SCAN": "over 2.5"}, "emitted_light_eV": {"HSE06": 3.3, "DD-r²SCAN": 3.72, "HISS": 3.71, "r²SCAN": 3.21}, "its_width_at_0_K_eV": {"HSE06": 0.55, "DD-r²SCAN": 0.56, "HISS": 0.56, "r²SCAN": 0.55}, "absorbed_light_that_frees_the_carrier_eV": {"HSE06": 5.47, "DD-r²SCAN": 6.16, "HISS": 6.33}, "doubts_on_the_cross_section": "In HSE06 the capture releases over three times its relaxation energy, where one vibration gives far too little, and other routes usually take over.", "direct_multiphonon_cross_section_at_300_K_cm²": {"HSE06": "under 1e-24", "DD-r²SCAN": "under 1e-24", "HISS": "under 1e-24", "r²SCAN": "under 1e-24"}, "in_HSE06": {"coupling_eV_per_u½Å": 0.011, "coupling_taken_at": "Be_Al–Sc_Al(0)", "Sommerfeld_factor_at_300_K": 1.0}}, "hole_capture": {"reaction": "Be_Al–Sc_Al(-1) + h⁺ → Be_Al–Sc_Al(0)", "centre": "attractive", "energy_released_eV": {"HSE06": 1.03, "DD-r²SCAN": 1.61, "HISS": 1.55, "r²SCAN": 0.53}, "barrier_rests_on_an_extended_curve_in": "HSE06, DD-r²SCAN, HISS and r²SCAN", "barrier_on_the_curves_eV": {"HSE06": 0.0, "DD-r²SCAN": 0.03, "HISS": 0.0, "r²SCAN": 0.04}, "Marcus's_barrier_eV": {"HSE06": 0.0, "DD-r²SCAN": 0.03, "HISS": 0.01, "r²SCAN": 0.05}, "emitted_light_eV": {"HSE06": 0.13, "DD-r²SCAN": 0.49, "HISS": 0.29}, "absorbed_light_that_frees_the_carrier_eV": {"HSE06": 2.29, "DD-r²SCAN": 2.92, "HISS": 2.91, "r²SCAN": 1.7}, "doubts_on_the_cross_section": "A value over 2.7e-14 cm² passes what s-wave scattering allows at 300 K, so it only shows that the capture is very fast.", "direct_multiphonon_cross_section_at_300_K_cm²": {"HSE06": 2.1e-12, "DD-r²SCAN": 1e-12, "HISS": 1.8e-12, "r²SCAN": 6.7e-13}, "its_range_among_the_hybrids_in_decades": 0.3, "in_HSE06": {"coupling_eV_per_u½Å": 0.098, "coupling_taken_at": "Be_Al–Sc_Al(0)", "Sommerfeld_factor_at_300_K": 16.0, "coefficient_at_300_K_cm³_per_s": 1.9e-05, "cross_section_cm²": {"150 K": 4.4e-12, "450 K": 1.3e-12}, "its_activation_energy_near_300_K_eV": -0.03}}, "agreement_between_methods": {"the_level_lies": {"in the gap's lower half": "HSE06, DD-r²SCAN, HISS and r²SCAN"}, "the_lower_barrier_on_the_curves_is": {"the hole's": "HSE06, DD-r²SCAN, HISS and r²SCAN"}, "the_electron's_capture_is": {"inverted": "HSE06, DD-r²SCAN, HISS and r²SCAN"}, "the_hole's_capture_is": {"inverted": "HSE06, DD-r²SCAN and HISS", "not inverted": "r²SCAN"}, "range_of_λ_among_the_hybrids_as_percent_of_its_mean": 19}, "atoms_in_HSE06": {"orbital_that_takes_the_carrier": "By Löwdin's projections at x = 0.5 and one k-point, which can make like atoms differ, it has 59% on N7 (mostly p), and 4% on the half of the atoms that is furthest from the defect.", "bonds_and_near_distances_that_change_most_Å_from_0_to_-1": ["N7–Be1 2.604 → 1.841", "N3–Be1 1.735 → 1.868", "N1–Be1 1.681 → 1.792", "N2–Be1 1.695 → 1.805", "Al3–N8 1.900 → 1.930", "Al1–N3 1.909 → 1.880"], "columns": "atom | place at x = 0, in Å from the defect's middle | move to x = 1, in Å | moments at x = 0 and 1, in μB | Bader charges likewise", "nearest_atoms": ["Sc1 | 1.55 0.01 0.19 | -0.01 0.00 0.01 | 0.00 0.00 | 1.94 1.93", "Be1 | -1.55 -0.01 -0.19 | 0.01 -0.01 0.46 | 0.02 0.00 | 1.72 1.72", "N1 | -0.16 -0.93 -0.38 | 0.02 -0.01 0.02 | 0.02 0.00 | -2.33 -2.31", "N2 | -3.02 -0.85 -0.33 | -0.01 -0.01 0.03 | 0.02 0.00 | -2.48 -2.47", "N3 | -1.50 1.72 -0.33 | 0.00 0.04 0.02 | 0.02 0.00 | -2.48 -2.47", "N4 | 1.61 1.96 -0.38 | 0.00 0.01 0.00 | 0.00 0.00 | -2.34 -2.35", "N5 | 3.28 -0.95 -0.37 | 0.00 0.00 0.00 | 0.00 0.00 | -2.35 -2.35", "N6 | 1.61 0.01 2.26 | 0.00 0.00 0.01 | 0.00 0.00 | -2.35 -2.35", "N7 | -1.50 0.01 2.42 | 0.00 0.00 -0.30 | 0.66 0.00 | -1.81 -2.48", "Al1 | -1.50 1.80 -2.23 | 0.00 -0.02 0.05 | 0.00 0.00 | 2.48 2.48", "Al2 | 0.10 -0.93 2.80 | -0.08 0.04 -0.05 | 0.03 0.00 | 2.48 2.48", "Al3 | -1.50 1.86 2.76 | 0.00 -0.09 -0.06 | 0.03 0.00 | 2.48 2.48", "N8 | -1.50 1.81 4.66 | 0.00 -0.01 -0.03 | 0.04 0.00 | -2.46 -2.48"]}, "curves_in_HSE06": {"columns": "x | Q in u½Å | the cell's energy in eV above its own minimum, of Be_Al–Sc_Al(0) | of Be_Al–Sc_Al(-1). Brackets mark a point that the curve leaves out, as one charge's electrons are changing their state there or before it, and a dash one that wasn't obtained.", "points": ["-1.46 | -3.11 | 2.606 | 5.355", "-1.07 | -2.29 | 1.400 | 3.861", "-0.71 | -1.51 | 0.605 | 2.699", "-0.36 | -0.77 | 0.156 | 1.808", "0.00 | 0.00 | 0.000 | 1.066", "0.25 | 0.53 | 0.068 | 0.661", "0.50 | 1.07 | 0.255 | 0.335", "0.75 | 1.60 | 0.510 | 0.100", "1.00 | 2.14 | (0.702) | 0.000", "1.31 | 2.80 | (0.924) | 0.277", "1.44 | 3.07 | (1.251) | 0.646", "1.59 | 3.40 | – | 1.477", "1.72 | 3.68 | – | 2.693"]}, "host_crystal": {"primitive_cell_Å": ["3.1071 0.0000 0.0000", "-1.5536 2.6908 0.0000", "0.0000 0.0000 4.9789"], "supercell_matrix": [[-4, 0, 0], [1, -2, 2], [2, 5, 0]], "nearest_image_Å": 12.4, "means_over_directions_in_r²SCAN": {"optical_permittivity": 4.24, "static_permittivity": 8.23, "mean_longitudinal_optical_phonon_meV": 113}, "masses_of_one_band_and_valley_in_HSE06": {"electron": {"density_of_states": 0.3, "harmonic_mean": 0.3}, "hole": {"density_of_states": 1.6, "harmonic_mean": 0.64}}}, "notes_on_the_results": {"notes_with_values_in_HSE06_unless_they_name_another_method": ["This Be_Al–Sc_Al(-1) lies 0.04 eV above the lowest that was found at that charge. The level between the two charges' lowest states is at 0.99 eV from the valence band's edge.", "In HSE06, DD-r²SCAN and HISS the carrier changes its orbital on the defect between the minima. The curves keep to one orbital, so barriers beyond that change are less sure."]}, "run_times": ["HSE06 relaxation and search for lower electronic states in our DFT code, 3 runs (160 atoms): 17 to 22 s each on one H100.", "HSE06 in our DFT code: both charges' relaxations, the points of both curves, and the searches for lower electronic states (160 atoms): 114 s on one H100.", "HSE06 relaxation of the perfect supercell, and band edges in the primitive cell, in our DFT code (160 atoms): 16 s on one H200.", "HSE06 electron–phonon couplings with the band edges in our DFT code (160 atoms): 79 s on one H100.", "DD-r²SCAN in our DFT code: both charges' relaxations, the points of both curves, and the searches for lower electronic states (160 atoms): 155 s on one H100.", "DD-r²SCAN relaxation of the perfect supercell, and band edges in the primitive cell, in our DFT code (160 atoms): 17 s on one H200.", "HISS in our DFT code: both charges' relaxations, the points of both curves, and the searches for lower electronic states (160 atoms): 215 s on one H100.", "HISS relaxation of the perfect supercell, and band edges in the primitive cell, in our DFT code (160 atoms): 34 s on one H200.", "r²SCAN in our DFT code: both charges' relaxations, the points of both curves, and the searches for lower electronic states (160 atoms): 464 s on 32 vCPUs (AMD EPYC 9755).", "r²SCAN relaxation of the perfect supercell, and band edges in the primitive cell, in our DFT code (160 atoms): 12 s on one H200."]}